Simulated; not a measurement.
{"formula": "MoSiP3O11", "space_group": "R-3c", "property": "band gap and magnetic moments under pressure", "method": {"name": "r²SCAN+U (U = 2.7 eV on Mo), from cells of slightly less and more volume with the shape and atoms relaxed, at 0 K", "program": "dft", "known_error": "In our tests of r²SCAN on nine mostly stiff crystals without moments, the gap's dE/d ln V was on average 1.0 eV from the measured one and its dE/dP 7 meV per GPa, though a soft crystal's error per GPa can be many times that, and those tests say nothing of a magnet's slopes."}, "notes": ["The remaining notes are on the crystal's structure and ground state.", "The gap in r²SCAN+U may be too narrow, but a U on Mo or W can also open a gap in a crystal that is really a metal.", "r²SCAN+U can choose the wrong magnetic order, or give one to a crystal that really has none."], "caution": "Some of these results are doubtful; see the notes after them.", "structure": {"cell": {"a": 8.463, "c": 40.173}, "sites": [["Mo", "12c", 0, 0, 0.1593], ["Si", "12c", 0, 0, 0.0395], ["P", "36f", 0.0044, 0.3007, 0.214], ["O", "6b", 0, 0, 0], ["O", "18e", 0.218, 0, 0.25], ["O", "36f", 0.0438, 0.1983, 0.553], ["O", "36f", 0.0736, 0.2228, 0.8728], ["O", "36f", 0.0945, 0.2329, 0.1905]], "relaxed_in": "r²SCAN+U (U = 2.7 eV on Mo)", "starting_structure": "a measured one from the Crystallography Open Database"}, "values": {"gap_slope_with_pressure_meV_per_GPa": 14.1, "gap_slope_with_log_volume_eV": -0.62, "least_direct_gap_slope_with_log_volume_eV": -0.6, "log_moment_slope_with_log_volume": -0.01, "hydrostatic_bulk_modulus_GPa": 43.9}, "ground_state": {"method": "r²SCAN+U", "program": "dft", "energy_above_hull_meV_per_atom": 0, "band_gap_eV": 4.83, "magnetic_order": "antiferromagnetic", "kind_of_order_is_decided_in_this_method": false}, "notes_on_the_results": {"notes": ["With 2% less and more volume (steps of 0.02 in ln V), and the shape and atoms relaxed, in the same magnetic order, the pressure changes by +0.92 and −0.84 GPa, which is a bulk modulus of 43.9 GPa. Each 1% of volume changes a by 0.43% and c by 0.14%.", "The r²SCAN+U gap changes by +9 meV when squeezed and by −16 meV when stretched, so dE/d ln V is −0.62 eV and dE/dP is 14.1 meV per GPa. The two sides differ, so that slope is rough.", "The least direct gap changes by +8 meV when squeezed and by −16 meV when stretched, so its dE/d ln V is −0.60 eV and its dE/dP is 13.6 meV per GPa. The two sides differ, so that slope is rough.", "The integral of the spin density's size, which is 0.19 μB per atom, changes by +0.01% when squeezed and by −0.01% when stretched, so d ln m/d ln V is −0.01.", "A slope of under 1 eV in the volume is within the method's error, so even its sign is unsure.", "The remaining notes are on the crystal's structure and ground state.", "The magnetic order is undecided, since the lowest states are too close to rank with confidence.", "The gap depends on the order: in r²SCAN+U and on the same k-points, another state, with a net moment of 1.5 μB per formula unit, has a gap that is 0.11 eV narrower."]}, "run_times": {"this_property": ["r²SCAN+U relaxation in a fixed cell, 5 runs (64 atoms, 49 k-points, spin-polarised): from 65 s (2 steps) to 3.1 min (6 steps) on 16 vCPUs (AMD EPYC), summing to 10 min.", "r²SCAN+U single point with band energies, 3 runs (64 atoms, 49 k-points, spin-polarised): from 71 s (bands at 15 k-points) to 87 s (bands at 24 k-points) on 16 vCPUs (AMD EPYC), summing to 3.9 min.", "Together these used 3.8 vCPU-hours."]}}